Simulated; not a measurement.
{"title": "ClF₃ breaking the Si–Si dimer bond of (*Si)₂(*SiCl)SiCl, on Si(100)-(2×1), with one Cl on each dimer atom", "sort": "cleavage of a dimer bond", "process": "chemical etching, by neutral molecules or atoms in a vacuum, with no ions, light or solvent", "equation": "(*Si)₂(*SiCl)SiCl + ClF₃(g) → (*Si)₂SiClF + *SiCl(ClF₂)", "notation": "A star marks an atom that is bound to the rest of the solid, a dot a dangling bond, and (g) one molecule or atom in the gas.", "surface": "Si(100)-(2×1), with one Cl on each dimer atom.", "molecules": ["ClF₃, chlorine trifluoride"], "series": [{"series": "A molecule breaks one of a surface atom's bonds (the proton's relay: none; the surface: Si(100)-(2×1), with one Cl on each dimer atom; the site: 1; the bond: to *SiCl (a dimer bond); the atom's end groups: Cl; the atom's bonds to the solid: 3)", "what_changes": "the etchant", "here": "ClF₃"}, {"series": "A molecule breaks one of a surface atom's bonds (the etchant: ClF₃; the proton's relay: none; the surface: Si(100)-(2×1), with one Cl on each dimer atom; the site: 1; the atom's end groups: Cl; the atom's bonds to the solid: 3; the kind of bond: one to the solid)", "what_changes": "the bond", "here": "to *SiCl (a dimer bond)"}, {"series": "A molecule breaks one of a surface atom's bonds (the etchant: ClF₃; the proton's relay: none; the atom's end groups: Cl; the atom's bonds to the solid: 3; the kind of bond: one to the solid)", "what_changes": "the surface and its site, and where an atom has unlike bonds the one that breaks", "here": "Si(100)-(2×1), with one Cl on each dimer atom; site 1; (*Si)₂(*SiCl)SiCl; bond to *SiCl (a dimer bond)"}], "method": {"slab": "The slab was cut from the bulk crystal, with 7 atomic layers and an H-capped back. The lowest 2 layers and their H are held. For this record DFT relaxed all but the 32 held atoms of the slab's 80 (Si₅₆H₁₆Cl₈), in a periodic cell of 10.87 by 10.87 Å at 90° (1.18 nm²) that is 27.5 Å high. The cell's sides and the held atoms' places were set beforehand, with our DFT code, another plane-wave PAW code.", "dft": "Plane-wave PAW DFT in VASP 6.6.1, with a cutoff of 500 eV, a 2×2 mesh of k-points shifted from Γ by 0.5 and 0.5 of a step, Gaussian smearing of 0.01 eV and a dipole correction. Each gas is one molecule in a box, at the same cutoff. The PAW datasets are VASP's Cl_h, F_GW_new, H_GW and Si, whose projectors are applied in real space on slabs. Structures were converged on r²SCAN+rVV10's own forces, to 0.03 eV/Å unless a doubt says otherwise, by our optimiser, in which a learned potential only chooses the next point. Each energy is then a single point from a fresh start, with its total moment held at a whole number. Where a closed shell on a slab had orbitals that polarise easily, or a narrow gap, a start with opposed moments was tried too, and a triplet if that won, if the gap was narrow or, in r²SCAN+rVV10, if one atom had filled and empty levels close together. A molecule with a small gap was tried at other total moments. Other methods began from r²SCAN+rVV10's moments, and on a slab kept an open shell's total. The lowest state is given, and that search can miss a lower one. The values in HSE06-D3(BJ), rev-vdW-DF2 and RPBE are such single points on r²SCAN+rVV10's structures, and not those methods' own minima or saddles. RPBE has no dispersion term, so can put a state that dispersion binds, as it does a large adsorbed molecule, far too high. Short launches in RPBE start each run, seed its spins, and print the charges of r²SCAN+rVV10's orbitals, which they then hold still. Their energies and forces, of which VASP can warn, aren't used. HSE06's exact exchange is on VASP's coarser grid (PRECFOCK = Fast), which by an estimate puts about 1% of such cases off by 0.02 to 0.05 eV, or over 10% of a small value.", "search": "Paths were searched with the potential PET-MAD (PET-MAD-S 1.6, learned from r²SCAN without spin), with D3(BJ) added. From 2 choices of reacting atoms it relaxed 99 poses with the bonds half made, tried to climb from 5 of them to saddles, and drove the bonds from 26 other starts, and found 9 paths, repeats included. 2 of the lowest paths were then tried in DFT. A path, or another reaction altogether, may exist. Beside those counts, a second search from 25 new starts, with another learned potential, offered DFT no further path. Paths that begin after some other reaction were refused. Products with no other broken bond were also sought from every side of the bond. A further try sought open lines along which to lead the etchant to the bond, but none looked promising in PET-MAD, so DFT followed none.", "zero_point_terms": "They are harmonic, from the vibrations of 12 atoms at and around the reacting bonds, with all the others held. DFT's are from central differences of 0.03 Å, which soften the turning of an X–H, so that a free H₂'s or HF's reads up to about 200i cm⁻¹. "}, "known_errors": ["Where 17 saddles from the same search were set against experiments, mostly for small molecules on silicon and metals, r²SCAN+rVV10's energy from the gas was off by 0.38 eV on average (70% of their mean size), and too low in 16. Against seven measured activation energies of eliminations from silanes, halodisilanes and germanes in the gas, r²SCAN+rVV10 with zero-point terms was off by 0.18 eV on average (8%), and missed our mark on the changes between like reactions (0.28 eV off, or about 100% of their mean size). On those molecules ωB97M-V (7%) and CCSD(T) (5%) met our marks. The highest step of one atom's removal didn't predict the measured activation energies of eight whole etches of Si and SiO₂, and missed our mark. Three of those, all by halogens or their atoms, had a stage for which no path to a stable product was found, and the other five were off by 0.8 eV on average (about 80%). These checks, and any counts of repeated searches, are from calculations in our DFT code, another code. The quickest 26 of 28 steps that were searched afresh in both codes had the same sort of outcome, though in one a search found only a part of the path. Their r²SCAN+rVV10 barriers and other energies differed by a mean 0.018 eV (under 2%), and by at most 0.05 eV but for two reaction energies (0.13 and 0.28 eV), whose searches probably found different products. The other 2 weren't compared.", "In a random 44 steps with a whole barrier, a harder search from another seed moved that by a mean 0.04 eV (3%), and lowered no highest saddle by over 0.05 eV, but in two it found only a barrier 0.3 or 0.5 eV (5 or 48%) higher. Of eight with a partial or stray path, it lowered one by 1.05 eV (75% of those barriers' mean). Of 11 with no barrier, it gave a saddle in one. ", "Energies are electronic ones, extrapolated to no smearing, with no zero-point, thermal or entropy terms and no spin–orbit coupling. They hold for this slab and coverage, and the slab's size wasn't varied for this case."], "doubts": ["In this step both of the molecule's halves form new bonds. A step in which one atom is taken and the rest escapes as a radical wasn't searched, and may be easier."], "reacting_bonds": {"mechanism_searched": "The reacting Si atom gains F, and the Si atom from which it parts gains ClF₂.", "where_the_product's_search_began": "directly", "bonds_to_form": ["Si49–F82", "Si52–Cl81"], "bonds_to_break": ["F82–Cl81", "Si49–Si52"]}, "outcome": "No path for this step was found, so the barrier is unknown. The search ended thus: “The search hadn't ended after 167 DFT calculations.” The product is the lowest that a separate search with the potential found, relaxed by DFT. That was the first search's, and a lower one was then found.", "values": [{"quantity": "barrier", "definition": "No path was found.", "eV": null}, {"quantity": "adsorption energy", "definition": "The energy of the adsorbed complex less that of the reactants apart. It's negative where the gas binds, before it reacts. Only places near the reacting sites were searched.", "eV": {"r²SCAN+rVV10": -0.29, "HSE06-D3(BJ)": -0.06, "rev-vdW-DF2": -0.31, "RPBE": 0.54}, "agreement": "The slab's 3 methods with dispersion agree on the sign, and span 0.25 eV, or 86% of r²SCAN+rVV10's value. RPBE, without dispersion, has the opposite sign to r²SCAN+rVV10.", "zero_point_term_to_add_eV": {"r²SCAN+rVV10": 0.01}}, {"quantity": "reaction energy", "definition": "The energy of the surface after the step less that of the reactants apart. It's negative where the step releases energy.", "eV": {"r²SCAN+rVV10": -1.55, "HSE06-D3(BJ)": -1.29, "rev-vdW-DF2": -1.43, "RPBE": -0.15}, "agreement": "The slab's 3 methods with dispersion agree on the sign, and span 0.26 eV, or 17% of r²SCAN+rVV10's value. RPBE, without dispersion, has the same sign as r²SCAN+rVV10.", "zero_point_term_to_add_eV": {"r²SCAN+rVV10": 0.02}}, {"quantity": "reaction energy to the lowest product found", "definition": "The same equation's energy, to the lowest product of a separate search over sites and conformers, which a learned potential proposed and DFT relaxed. No path to that product was calculated. This case's series take this value. Its route or site: directly. In it Si49 is bonded to F83, Cl73, Si48 and Si41; Si52 is bonded to Cl76, F83, Si44, Cl81 and Si43; Cl81 is bonded to F82, F84 and Si52; F83 is bonded to Si49 and Si52.", "eV": {"r²SCAN+rVV10": -3.81, "HSE06-D3(BJ)": -3.54, "rev-vdW-DF2": -3.58, "RPBE": -2.0}, "agreement": "The slab's 3 methods with dispersion agree on the sign, and span 0.27 eV, or 7% of r²SCAN+rVV10's value. RPBE, without dispersion, has the same sign as r²SCAN+rVV10."}], "states": {"about": "All of these are r²SCAN+rVV10's, unless a key names another method. An atom's number is its place in the cell, and a bonded neighbour is any atom within about 1.3 times the sum of the covalent radii, which at a saddle can be a mere contact. Energies count from the surface before the step, with any arriving gas far away. A slab's gap and edges are those of the whole thin slab at its k-points, surface states and underside included, so they aren't the material's own. Those points omit Γ, so they can overstate even the slab's gap, and serve only to compare states. Where a molecule has no bound empty level, its LUMO is a state of its box. The dipole is the whole cell's, and is positive where its positive end is on top. Bader's charges are left out where their basins were doubtful, and on a slab with covalent bonds between like atoms, where their signs can mislead. Hirshfeld's are on another scale, and are usually several times smaller. ", "in_order": [{"state": "the surface before the step", "is": "a minimum", "lengths_Å": {"Si49–Si52": 2.42}, "bonded_neighbours_Å": {"Si49": "Cl73 2.06, Si41 2.35, Si48 2.35, Si52 2.42", "Si52": "Cl76 2.06, Si44 2.35, Si43 2.35, Si49 2.42"}, "hirshfeld_charges_e": {"Si49": 0.1, "Si52": 0.1}, "gap_eV": {"r²SCAN+rVV10": 1.51, "HSE06-D3(BJ)": 1.95}, "band_edges_from_the_vacuum_eV": {"r²SCAN+rVV10": {"highest_filled": -6.21, "lowest_empty": -4.71}, "HSE06-D3(BJ)": {"highest_filled": -6.55, "lowest_empty": -4.6}}, "dipole_e_Å": -0.65}, {"state": "the arriving gas", "is": "a molecule of ClF₃", "lengths_Å": {"F82–Cl81": 1.72}, "bonded_neighbours_Å": {"Cl81": "F83 1.61, F82 1.72, F84 1.72", "F82": "Cl81 1.72"}, "hirshfeld_charges_e": {"Cl81": 0.46, "F82": -0.2}, "homo_lumo_gap_eV": {"r²SCAN+rVV10": 3.45, "HSE06-D3(BJ)": 5.15}}, {"state": "the adsorbed complex", "is": "a minimum off the path, the lowest that was found with the gas whole, which may lie at another site", "energy_eV": -0.29, "lengths_Å": {"F82–Cl81": 1.83, "Cl81–Cl76": 2.74, "F82–Si53": 2.88}, "bonded_neighbours_Å": {"Si53": "Cl77 2.06, Si45 2.35, Si44 2.37, Si50 2.43", "Cl76": "Si52 2.10", "Cl81": "F83 1.63, F84 1.70, F82 1.83", "F82": "Cl81 1.83"}, "hirshfeld_charges_e": {"Si53": 0.1, "Cl76": -0.05, "Cl81": 0.43, "F82": -0.19}, "gap_eV": {"r²SCAN+rVV10": 1.25, "HSE06-D3(BJ)": 1.94}, "dipole_e_Å": -0.67}, {"state": "the surface after the step", "is": "a minimum", "energy_eV": -1.55, "lengths_Å": {"Si49–F82": 1.65, "Si52–Cl81": 2.3, "F82–Cl81": 2.42, "Si49–Si52": 3.88}, "bonded_neighbours_Å": {"Si49": "F82 1.65, Cl73 2.02, Si48 2.34, Si41 2.34", "Si52": "Cl76 2.06, Cl81 2.30, F82 2.24, Si43 2.37, Si44 2.39", "Cl81": "F84 1.68, F83 1.93, Si52 2.30", "F82": "Si49 1.65, Si52 2.24"}, "hirshfeld_charges_e": {"Si49": 0.23, "Si52": 0.16, "Cl81": 0.26, "F82": -0.12}, "gap_eV": {"r²SCAN+rVV10": 1.51, "HSE06-D3(BJ)": 1.97}, "band_edges_from_the_vacuum_eV": {"r²SCAN+rVV10": {"highest_filled": -7.0, "lowest_empty": -5.49}, "HSE06-D3(BJ)": {"highest_filled": -7.38, "lowest_empty": -5.41}}, "dipole_e_Å": -1.17, "other_bonds_since_the_reactants": "Si52–F82 formed"}]}, "structures": {"about": "Positions in Å of the reacting groups and the atoms that hold them, with the vacuum along +z. The minima and saddles are r²SCAN+rVV10's. The slab is periodic in its plane, so two bonded atoms may be printed a cell apart.", "the surface before the step": "Si41 4.14 6.73 13.72; Si43 4.01 1.43 13.72; Si44 6.73 4.14 13.71; Si48 1.42 4.01 13.72; Si49 3.22 4.93 14.93; Si52 4.93 3.22 14.93; Cl73 2.73 5.43 16.86; Cl76 5.44 2.73 16.86", "the surface after the step": "Si41 4.15 6.83 13.69; Si43 4.01 1.44 13.74; Si44 6.80 4.06 13.80; Si48 1.27 4.05 13.65; Si49 2.77 5.36 14.87; Si52 5.49 2.61 15.17; Cl73 2.35 5.84 16.79; Cl76 6.26 0.88 15.99; Cl81 5.14 3.79 17.10; F82 3.82 4.10 15.10; F83 5.20 4.70 18.80; F84 6.51 3.08 17.76"}, "run_times": ["search for the step's paths with the learned potential PET-MAD and D3(BJ), 2 runs (84 atoms): 671 to 4,281 s each on 16 vCPUs (AMD EPYC).", "starts for a second search with the learned potential PET-MAD and D3(BJ), 2 runs (84 atoms): 186 to 230 s each on 8 vCPUs (AMD EPYC).", "searches for saddles and their ends with a learned potential, and not DFT, 2 runs (84 atoms): 46 to 56 s each on one shared H100.", "search for the lowest product with the learned potential PET-MAD and D3(BJ) (84 atoms): 361 s on 16 vCPUs (AMD EPYC).", "single points of a molecule or a capped cluster in HSE06-D3(BJ), ωB97M-V, r²SCAN+rVV10, in a triple-zeta basis, in PySCF (30 atoms): 314 s on 16 vCPUs (AMD EPYC).", "single points of a molecule or a capped cluster in HSE06-D3(BJ), ωB97M-V, r²SCAN+rVV10, in a triple-zeta basis, in PySCF (4 atoms): 24 s on 8 vCPUs (AMD EPYC).", "single points of a molecule or a capped cluster in HSE06-D3(BJ), ωB97M-V, r²SCAN+rVV10, in a triple-zeta basis, in PySCF, 2 runs (34 atoms): 348 to 397 s each on 32 vCPUs (AMD EPYC).", "search for open lines to the bond with the learned potential PET-MAD and D3(BJ) (84 atoms): 531 s on 16 vCPUs (AMD EPYC).", "search for an intact product with the learned potential PET-MAD and D3(BJ) (84 atoms): 308 s on 16 vCPUs (AMD EPYC)."]}